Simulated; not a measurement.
{"formula": "HfZrGa", "space_group": "Fmmm", "property": "orbital make-up of the electronic states", "method": {"name": "r²SCAN, with Löwdin's projections of the states", "program": "our DFT code", "known_error": "In our tests on 61 crystals, our DFT code and VASP agreed within 0.05 eV on a centre and 1 point on a share nine times in ten, but another choice of orbitals often changes a share by 10 to 60% of itself, and typically moves a centre by 0.1 eV, or by 0.3 for an early metal's d and 0.7 for a metal's p."}, "notes": ["Our DFT code projects the states on free atoms' orbitals, made orthogonal by Löwdin's method, and our own script averages over energy, so counts and shares are approximate.", "A shell's centre is the mean energy of the middle 80% of its filled states, over all its element's atoms, and its marks are the means around their 10% and 90% points. Its count includes its share of the bonds, so a formally empty shell has one too.", "Energies are from the Fermi level, and states are counted down to −17 eV. A shell may have gaps between its marks, so its centre is a mean and needn't be a level. Weight in a distant band can pull a mark far out, and the centre too.", "Densities of states are of both spins, and are converged to about 5%, except beside narrow peaks and in dips. Those at the Fermi level are averaged over about 0.1 eV, so beside a steep edge they take in its tail.", "The rest of the states lies in shells that aren't named, such as most elements' outer s, or in no orbital, as between the atoms. Most metals' empty p shells aren't projected on, so their neighbours' counts and shares take in part of that weight.", "These states are calculated without spin–orbit coupling, which would split Hf 5d."], "structure": {"cell": {"a": 5.36, "b": 9.357, "c": 9.537}, "sites": [["Hf", "8i", 0, 0, 0.1556], ["Zr", "8h", 0, 0.348, 0], ["Ga", "8f", 0.25, 0.25, 0.25]], "relaxed_in": "r²SCAN", "starting_structure": "a calculated one from the Alexandria database"}, "values": {"filled_shells": {"Hf 5d": {"electrons_per_atom": 2.9, "centre_eV": -1.2, "lower_mark_eV": -4.2, "upper_mark_eV": -0.2}, "Zr 4d": {"electrons_per_atom": 3.1, "centre_eV": -1.14, "lower_mark_eV": -3.8, "upper_mark_eV": -0.3}, "Ga 4s": {"electrons_per_atom": 1.1, "centre_eV": -6.47, "lower_mark_eV": -8.4, "upper_mark_eV": -2.5}, "Ga 4p": {"electrons_per_atom": 2.5, "centre_eV": -2.22, "lower_mark_eV": -5.8, "upper_mark_eV": -0.5}}, "states_at_the_fermi_level_per_eV_per_atom": 0.82, "mean_states_per_eV_per_atom_in_ranges_from_the_fermi_level": {"−1.5 to 0 eV": 1.29, "−0.3 to 0 eV": 1.01, "0 to 0.3 eV": 0.73, "0 to 1.5 eV": 0.52}, "shares_at_the_fermi_level_percent": {"Hf 5d": 43, "Zr 4d": 35, "Ga 4p": 12, "Ga 4s": 1, "the rest": 9}, "states_at_the_fermi_level_per_eV_per_atom_of_its_element": {"Hf 5d": 1.07, "Zr 4d": 0.85, "Ga 4s": 0.019, "Ga 4p": 0.31}}, "ground_state": {"method": "r²SCAN", "program": "our DFT code", "energy_above_hull_meV_per_atom": 3, "magnetic_order": "none"}, "notes_on_the_results": {"notes": ["Within 1.5 eV of the Fermi level the density of states, per eV and atom and averaged over about 0.1 eV, is highest (1.87) at −0.85 eV. It stays above half of that from −1.18 to −0.12 eV. Within 1.5 eV of the Fermi level it is lowest (0.30) at +0.70 eV."]}, "run_times": {"this_property": ["Our DFT code, r²SCAN single point with density of states (6 atoms, 9×9×9 k-mesh, 16×16×16 k-mesh for the density of states): 28 s on 16 vCPUs (AMD EPYC)."]}}